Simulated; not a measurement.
{"title": "Co-reactant's ligand exchange, on α-cristobalite SiO₂(101) with 4.9 single silanols per nm²: first CoCp₂ binds at O–H and loses Cp as CpH; and in this step MeOH replaces the grafted group's Cp with OMe, releasing CpH", "sort": "co-reactant's ligand exchange", "process": "Steps of this sort occur in a co-reactant's half-cycle of atomic layer deposition. These molecules and this surface are one of many combinations that were calculated for comparison, and need not be a working process.", "equation": "O–Co(C₅H₅)* + MeOH → O–Co(OMe)* + CpH", "notation": "A star marks what is bound to the surface. The atoms before a grafted atom count the surface's hydrogens that its ligands have taken, and it may be bonded to more. Cp is cyclopentadienyl.", "surface": "α-cristobalite SiO₂(101) with 4.9 single silanols per nm², carrying the product of O–H* + CoCp₂ → O–Co(C₅H₅)* + CpH. As first prepared, its Co atom was bonded to one O and one OH of the face's own", "molecules": ["CoCp₂, bis(cyclopentadienyl)cobalt", "MeOH, methanol", "CpH, cyclopentadiene"], "series": [{"series": "on α-cristobalite SiO₂(101) with 4.9 single silanols per nm²: first M(C₅H₅)₂ binds at O–H and loses Cp as CpH; and in this step MeOH replaces the grafted group's Cp with OMe, releasing CpH", "what_changes": "the central atom M", "here": "Co"}, {"series": "on α-cristobalite SiO₂(101) with 4.9 single silanols per nm²: first CoCp₂ binds at O–H and loses Cp as CpH; and in this step HY replaces the grafted group's Cp with Y, releasing CpH", "what_changes": "the molecule HY", "here": "MeOH"}], "method": {"slab": "The slab was cut from the bulk crystal, with two sheets of tetrahedra. Its lowest layers are held at the bulk's places, and their cut bonds are capped with H. Its top was annealed with the learned potential PET-MAD-S 1.6, and r²SCAN+rVV10 then chose among several forms. The cell has r²SCAN+rVV10's own lattice constants. For this record DFT relaxed all but the 40 held atoms of the slab's 122 (CoSi₃₂C₅H₂₀O₆₄), in a periodic cell of 12.86 by 12.86 Å at 99° (1.63 nm²) that is 25 Å high.", "dft": "Plane-wave PAW DFT in our DFT code, with a cutoff of 540 eV (around which the plane waves fade out), the Γ point alone, Gaussian smearing of 0.01 eV and a dipole correction. Each gas is one molecule in a box, at the same cutoff. Structures were converged on r²SCAN+rVV10's own forces, to 0.03 eV/Å unless a doubt says otherwise, by our optimiser, in which a learned potential only chooses the next point. Each energy is then a single point with a search for lower electronic states, magnetic ones included. The values in HSE06-D3(BJ), rev-vdW-DF2, RPBE and ωB97M-V are such single points on r²SCAN+rVV10's structures, and not those methods' own minima or saddles. RPBE has no dispersion term, so can put a state that dispersion binds, as it does a large adsorbed molecule, far too high.", "search": "Paths were searched with the potential PET-MAD (PET-MAD-S 1.6, learned from r²SCAN without spin), with D3(BJ) added. From 6 choices of reacting atoms it relaxed 214 poses with the bonds half made, tried to climb from 32 of them to saddles, and drove the bonds from 20 other starts, and found 27 paths, repeats included. The choices were of these sorts: at the grafted Co, with the molecule's hydrogen going straight to the C₅H₅; at the grafted Co, with the molecule's proton passed on by an OH bonded to one Si; at the grafted Co, with the molecule's proton passed on by an OH bonded to one Co and one Si. A second learned potential made 155 further searches for saddles and relaxed 200 poses of the adsorbed gas. The path that is given began as the second potential's proposal. 7 of the lowest paths were then tried in DFT. The record gives one that runs downhill from the gas if there is one, and otherwise the lowest, preferring those without side reactions. Each saddle has a negative curvature in DFT, and was followed down on both sides. A lower path, or another reaction altogether, may exist. Any barrier between the gas and the path's start wasn't searched for in DFT.", "zero_point_terms": "They are harmonic, from the vibrations of 17 atoms at and around the reacting bonds, with all the others held. Each is for r²SCAN+rVV10's own states, and needn't suit a method whose value is between others.", "warnings": "The optimiser's points go through the program's interface for dynamics, which can warn of a trajectory's energy whenever the search jumps to an unrelated structure. A real change of electronic state at a given structure shows against its single point, and is then listed as a doubt."}, "known_errors": ["This sort of step missed our check against measurements. Against 4 measured apparent activation energies, of silanes with silica's OH and of water with Al–CH₃, with zero-point terms added, r²SCAN+rVV10 was off by 0.27 eV on average (31% of their mean size), and too low in 2. On the same structures the error was 0.26 eV (30%) in HSE06-D3(BJ), 0.28 eV (33%) in rev-vdW-DF2, 0.48 eV (56%) in RPBE. Of 5 differences over 0.3 eV between those cases, r²SCAN+rVV10 had the right sign in 3, and was off by 0.45 eV (55%) on average. One reference was measured in supercritical CO₂, and one is our slope through two measured rates. No barrier of a metal precursor, or on a nitride, was checked. As a rough test of energies, one molecule's ligand exchanges in r²SCAN+rVV10 released this share of a whole cycle's measured heat, which includes the film's condensation: 72% for Al₂O₃.", "In 97 random steps of this kind, searched with one potential, a second search with twice the tries found a path more than 0.1 eV lower, or one with no barrier, in 16, where barriers averaged 0.9 eV. Three slower ones hadn't ended, and neither search can find a mechanism that wasn't among its routes.", "On our structures, mostly of non-metals, VASP's single points repeated 133 of r²SCAN+rVV10's barriers to 0.008 eV on average (1% of their mean size), and 159 reaction energies to 0.012 eV (1%). A finer k-mesh moved such values by under 0.01 eV on average (under 1%), and by 0.17 eV at most.", "Energies are electronic ones, extrapolated to no smearing, with no zero-point, thermal or entropy terms and no spin–orbit coupling. They hold for this slab and coverage, and the slab's size wasn't varied for this case."], "doubts": ["Some of these results are doubtful; see the notes after them."], "reacting_bonds": {"site_and_mechanism": "at the grafted Co, with the molecule's hydrogen going straight to the C₅H₅", "bonds_to_form": ["H128–C114", "Co112–O124"], "bonds_to_break": ["O124–H128"], "bonds_free_to_break_or_stay": ["Co112–C113", "Co112–C114", "Co112–C115", "Co112–C116", "Co112–C117"]}, "outcome": "One saddle was found on the path. The path's largest rise is from the adsorbed complex to the products apart.", "values": [{"quantity": "barrier", "definition": "The energy of the saddle less that of the adsorbed complex. The path itself starts 0.34 eV above the latter, and no barrier between those two was calculated.", "eV": {"r²SCAN+rVV10": 1.0, "HSE06-D3(BJ)": 0.69, "rev-vdW-DF2": 1.61, "RPBE": 1.48, "ωB97M-V": 0.91}, "agreement": "The slab's 4 methods with dispersion span 0.92 eV, or 92% of r²SCAN+rVV10's value.", "zero_point_term_to_add_eV": {"r²SCAN+rVV10": -0.18}}, {"quantity": "saddle's energy from the gas", "definition": "The energy of the saddle less that of the reactants apart. It's negative where the saddle lies below the gas's level.", "eV": {"r²SCAN+rVV10": 0.02, "HSE06-D3(BJ)": 0.13, "rev-vdW-DF2": 0.17, "RPBE": 0.85, "ωB97M-V": 0.25}, "agreement": "The slab's 4 methods with dispersion agree on the sign, and span 0.23 eV.", "zero_point_term_to_add_eV": {"r²SCAN+rVV10": -0.07}}, {"quantity": "reverse barrier", "definition": "The energy of the saddle less that of the path's end.", "eV": {"r²SCAN+rVV10": 0.65, "HSE06-D3(BJ)": 0.54, "rev-vdW-DF2": 0.71, "RPBE": 0.76, "ωB97M-V": 0.64}, "agreement": "The slab's 4 methods with dispersion span 0.17 eV, or 26% of r²SCAN+rVV10's value.", "zero_point_term_to_add_eV": {"r²SCAN+rVV10": -0.13}}, {"quantity": "largest rise", "definition": "Each method's own largest rise from one state to a later one, between the reactants and the products, among the states that it calculated. In r²SCAN+rVV10 it's from the adsorbed complex to the products apart.", "eV": {"r²SCAN+rVV10": 1.49, "HSE06-D3(BJ)": 1.03, "rev-vdW-DF2": 1.87, "RPBE": 1.48, "ωB97M-V": 1.18}, "agreement": "The slab's 4 methods with dispersion span 0.84 eV, or 56% of r²SCAN+rVV10's value.", "zero_point_term_to_add_eV": {"r²SCAN+rVV10": -0.12}}, {"quantity": "adsorption energy", "definition": "The energy of the adsorbed complex less that of the reactants apart. It's negative where the gas binds, before it reacts. Only places near the reacting sites were searched.", "eV": {"r²SCAN+rVV10": -0.98, "HSE06-D3(BJ)": -0.56, "rev-vdW-DF2": -1.44, "RPBE": -0.62, "ωB97M-V": -0.66}, "agreement": "The slab's 4 methods with dispersion agree on the sign, and span 0.88 eV, or 90% of r²SCAN+rVV10's value. RPBE, without dispersion, has the same sign as r²SCAN+rVV10.", "zero_point_term_to_add_eV": {"r²SCAN+rVV10": 0.1}}, {"quantity": "reaction energy", "definition": "The energy of the products apart less that of the reactants apart. It's negative where the step releases energy. The surface after was relaxed from this path's end, and may not be in its lowest form.", "eV": {"r²SCAN+rVV10": 0.51, "HSE06-D3(BJ)": 0.48, "rev-vdW-DF2": 0.44, "RPBE": 0.35, "ωB97M-V": 0.52}, "agreement": "The slab's 4 methods with dispersion agree on the sign, and span 0.08 eV, or 16% of r²SCAN+rVV10's value. RPBE, without dispersion, has the same sign as r²SCAN+rVV10.", "zero_point_term_to_add_eV": {"r²SCAN+rVV10": -0.01}}, {"quantity": "reaction energy before anything leaves", "definition": "The energy of the path's end less that of the reactants apart.", "eV": {"r²SCAN+rVV10": -0.62, "HSE06-D3(BJ)": -0.41, "rev-vdW-DF2": -0.54, "RPBE": 0.09, "ωB97M-V": -0.39}, "agreement": "The slab's 4 methods with dispersion agree on the sign, and span 0.23 eV, or 37% of r²SCAN+rVV10's value. RPBE, without dispersion, has the opposite sign to r²SCAN+rVV10.", "zero_point_term_to_add_eV": {"r²SCAN+rVV10": 0.05}}, {"quantity": "desorption energy of what leaves", "definition": "The energy of the products apart less that of the path's end. It includes the surface's relaxation afterwards, and no barrier to it was searched for.", "eV": {"r²SCAN+rVV10": 1.13, "HSE06-D3(BJ)": 0.88, "rev-vdW-DF2": 0.98, "RPBE": 0.26, "ωB97M-V": 0.91}, "agreement": "The slab's 4 methods with dispersion agree on the sign, and span 0.25 eV, or 22% of r²SCAN+rVV10's value. RPBE, without dispersion, has the same sign as r²SCAN+rVV10.", "zero_point_term_to_add_eV": {"r²SCAN+rVV10": -0.07}}], "rate_constants": {"about": "log₁₀ of rates in s⁻¹ over one saddle at one site, by harmonic transition-state theory. Each takes its method's energies, and r²SCAN+rVV10's quantum vibrations of the atoms that the zero-point terms cover, with those under 50 cm⁻¹ raised to that. The spread is that of the methods with dispersion. It isn't the whole error, since tunnelling, other paths, anharmonic motion and the other atoms' entropy are left out. None is given where a barrier is too low for the theory, or from a molecule that the method binds by under 3kT. They haven't been checked against measurements, and aren't rates of growth or etching.", "tables": [{"of": "From the gas over the saddle. It's for a free site and an ideal gas at 1 Torr, and holds while adsorbed molecules mostly desorb again. None is given where they would mostly fill the site. The products lie above this saddle, so the whole step can be far slower.", "rates": [{"celsius": 100, "log10_per_second": {"r²SCAN+rVV10": 1.2, "HSE06-D3(BJ)": -0.3, "rev-vdW-DF2": null, "RPBE": -10.1, "ωB97M-V": -1.9}}, {"celsius": 200, "log10_per_second": {"r²SCAN+rVV10": 1.0, "HSE06-D3(BJ)": -0.2, "rev-vdW-DF2": null, "RPBE": -7.8, "ωB97M-V": -1.4}}, {"celsius": 300, "log10_per_second": {"r²SCAN+rVV10": 1.0, "HSE06-D3(BJ)": 0.0, "rev-vdW-DF2": -0.3, "RPBE": -6.3, "ωB97M-V": -1.0}, "spread_in_decades": 2.0}, {"celsius": 400, "log10_per_second": {"r²SCAN+rVV10": 1.0, "HSE06-D3(BJ)": 0.1, "rev-vdW-DF2": -0.1, "RPBE": -5.3, "ωB97M-V": -0.7}, "spread_in_decades": 1.7}]}, {"of": "From the adsorbed complex over the saddle. The molecule can desorb instead, so this doesn't rank gases by how readily they react. The products lie above this saddle, so the whole step can be far slower.", "rates": [{"celsius": 100, "log10_per_second": {"r²SCAN+rVV10": 1.3, "HSE06-D3(BJ)": 5.6, "rev-vdW-DF2": -6.8, "RPBE": -5.0, "ωB97M-V": 2.6}, "spread_in_decades": 12.4}, {"celsius": 200, "log10_per_second": {"r²SCAN+rVV10": 3.8, "HSE06-D3(BJ)": 7.1, "rev-vdW-DF2": -2.7, "RPBE": -1.3, "ωB97M-V": 4.7}, "spread_in_decades": 9.8}, {"celsius": 300, "log10_per_second": {"r²SCAN+rVV10": 5.4, "HSE06-D3(BJ)": 8.1, "rev-vdW-DF2": 0.0, "RPBE": 1.2, "ωB97M-V": 6.2}, "spread_in_decades": 8.1}, {"celsius": 400, "log10_per_second": {"r²SCAN+rVV10": 6.5, "HSE06-D3(BJ)": 8.8, "rev-vdW-DF2": 2.0, "RPBE": 2.9, "ωB97M-V": 7.2}, "spread_in_decades": 6.8}]}, {"of": "Backwards from the path's end over the saddle. The molecule can desorb instead, so this doesn't rank gases by how readily they react.", "rates": [{"celsius": 100, "log10_per_second": {"r²SCAN+rVV10": 5.6, "HSE06-D3(BJ)": 7.0, "rev-vdW-DF2": 4.7, "RPBE": 4.0, "ωB97M-V": 5.7}, "spread_in_decades": 2.3}, {"celsius": 200, "log10_per_second": {"r²SCAN+rVV10": 7.1, "HSE06-D3(BJ)": 8.2, "rev-vdW-DF2": 6.4, "RPBE": 5.9, "ωB97M-V": 7.2}, "spread_in_decades": 1.8}, {"celsius": 300, "log10_per_second": {"r²SCAN+rVV10": 8.1, "HSE06-D3(BJ)": 9.1, "rev-vdW-DF2": 7.5, "RPBE": 7.1, "ωB97M-V": 8.2}, "spread_in_decades": 1.6}, {"celsius": 400, "log10_per_second": {"r²SCAN+rVV10": 8.8, "HSE06-D3(BJ)": 9.6, "rev-vdW-DF2": 8.3, "RPBE": 8.0, "ωB97M-V": 8.9}, "spread_in_decades": 1.3}]}]}, "notes": ["The search met a form of the surface 0.13 eV below the one that it began from, and energies count from the lower. A state that doesn't share that form may be too high by about as much.", "Where two minima follow each other on the path, the saddle between them wasn't located. They can differ in conformation or in bonding.", "A separate search over sites and conformers found no product of this equation alone that lies more than 0.05 eV below this path's.", "HSE06-D3(BJ)'s values are less sure, since the program warned of the surface before the step (dispersion reference change)."], "states": {"about": "All of these are r²SCAN+rVV10's, unless a key names another method. An atom's number is its place in the cell, and a bonded neighbour is any atom within about 1.3 times the sum of the covalent radii, which at a saddle can be a mere contact. Energies count from the surface before the step, with any arriving gas far away. An imaginary wavenumber is from DFT's curvature along a direction that the optimiser's model gave, so its size is a lower limit. Stiff vibrations are the harmonic ones above 1300 cm⁻¹, of the atoms around the reacting bonds alone. Atoms' moments are Hirshfeld's. A slab's gap and edges are those of the whole thin slab at its k-points, surface states and underside included, so they aren't the material's own. Where a molecule has no bound empty level, its LUMO is a state of its box. The dipole is the whole cell's, and is positive where its positive end is on top.", "in_order": [{"state": "the surface before the step", "is": "a minimum", "lengths_Å": {"Co112–C113": 2.21, "Co112–C114": 2.15, "Co112–C115": 2.16, "Co112–C116": 2.24, "Co112–C117": 2.29}, "bonded_neighbours_Å": {"Co112": "O98 1.87, O104 2.18, C114 2.15, C115 2.16, C113 2.21, C116 2.24, C117 2.29", "C113": "H118 1.08, C117 1.42, C114 1.42, Co112 2.21", "C114": "H119 1.08, C113 1.42, C115 1.43, Co112 2.15", "C115": "H120 1.08, C116 1.42, C114 1.43, Co112 2.16", "C116": "H121 1.08, C117 1.42, C115 1.42, Co112 2.24", "C117": "H122 1.08, C116 1.42, C113 1.42, Co112 2.29"}, "bader_charges_e": {"Co112": 1.15, "C113": -0.13, "C114": -0.16, "C115": -0.14, "C116": -0.13, "C117": -0.1}, "moments_muB": {"cell": 3.0, "Co112": 2.49, "C117": 0.12}, "gap_eV": {"r²SCAN+rVV10": 1.79, "HSE06-D3(BJ)": 3.63}, "band_edges_from_the_vacuum_eV": {"r²SCAN+rVV10": {"highest_filled": -5.1, "lowest_empty": -3.32}, "HSE06-D3(BJ)": {"highest_filled": -5.85, "lowest_empty": -2.22}}, "dipole_e_Å": 0.13}, {"state": "the arriving gas", "is": "a molecule of CH₄O", "lengths_Å": {"O124–H128": 0.96}, "stiff_vibrations_per_cm": [1376, 1474, 1495, 1508, 2990, 3036, 3114, 3831], "bonded_neighbours_Å": {"O124": "H128 0.96, C123 1.42", "H128": "O124 0.96"}, "bader_charges_e": {"O124": -1.11, "H128": 0.56}, "homo_lumo_gap_eV": {"r²SCAN+rVV10": 6.43, "HSE06-D3(BJ)": 7.07}}, {"state": "the adsorbed complex", "is": "a minimum off the path, the lowest that was found with the gas whole, which may lie at another site", "energy_eV": -0.98, "lengths_Å": {"O124–H128": 0.98, "O124–Co112": 1.96, "H128–O104": 1.79}, "bonded_neighbours_Å": {"O104": "H108 0.97, Si81 1.64", "Co112": "O98 1.86, O124 1.96, C113 2.05, C115 2.06, C117 2.07, C116 2.07, C114 2.10", "O124": "H128 0.98, C123 1.43, Co112 1.96", "H128": "O124 0.98"}, "bader_charges_e": {"O104": -1.44, "Co112": 0.99, "O124": -1.16, "H128": 0.64, "sum over the atoms from the gas": 0.07}, "moments_muB": {"cell": 1.0, "Co112": 0.91}, "gap_eV": {"r²SCAN+rVV10": 1.9, "HSE06-D3(BJ)": 3.76}, "dipole_e_Å": 0.48, "other_bonds_since_the_reactants": "O104–Co112 parted"}, {"state": "the path's start", "is": "a minimum", "energy_eV": -0.64, "lengths_Å": {"H128–C114": 3.7, "Co112–O124": 2.34, "O124–H128": 0.97, "Co112–C113": 2.26, "Co112–C114": 2.32, "Co112–C115": 2.3, "Co112–C116": 2.23, "Co112–C117": 2.2}}, {"state": "intermediate 1", "is": "a minimum", "energy_eV": -0.42, "lengths_Å": {"H128–C114": 2.08, "Co112–O124": 2.12, "O124–H128": 0.98, "Co112–C113": 3.15, "Co112–C114": 2.98, "Co112–C115": 2.32, "Co112–C116": 2.08, "Co112–C117": 2.67}}, {"state": "the saddle", "is": "a saddle", "energy_eV": 0.02, "lengths_Å": {"H128–C114": 1.34, "Co112–O124": 2.0, "O124–H128": 1.32, "Co112–C113": 3.19, "Co112–C114": 2.9, "Co112–C115": 2.32, "Co112–C116": 2.19, "Co112–C117": 2.78}, "angles_deg": {"O124–H128–C114": 161, "Co112–C114–H128": 51, "H128–O124–Co112": 86, "C113–Co112–O124": 68, "C114–Co112–O124": 61, "C115–Co112–O124": 88, "C116–Co112–O124": 111, "C117–Co112–O124": 92}, "imaginary_wavenumber_per_cm": 1088, "bonded_neighbours_Å": {"Co112": "O98 1.88, O124 2.00, O104 2.09, C116 2.19, C115 2.32", "C113": "H118 1.08, C117 1.38, C114 1.45", "C114": "H119 1.08, H128 1.34, C113 1.45, C115 1.45", "C115": "H120 1.08, C116 1.40, C114 1.45, Co112 2.32", "C116": "H121 1.08, C115 1.40, C117 1.44, Co112 2.19", "C117": "H122 1.08, C113 1.38, C116 1.44", "O124": "C123 1.43, Co112 2.00", "H128": "C114 1.34"}, "bader_charges_e": {"Co112": 1.29, "C113": -0.04, "C114": -0.18, "C115": -0.13, "C116": -0.17, "C117": -0.06, "O124": -1.16, "H128": 0.4}, "moments_muB": {"cell": 3.0, "Co112": 2.59}, "gap_eV": {"r²SCAN+rVV10": 1.98, "HSE06-D3(BJ)": 3.75}, "dipole_e_Å": 0.21}, {"state": "the path's end", "is": "a minimum", "energy_eV": -0.62, "lengths_Å": {"H128–C114": 1.09, "Co112–O124": 1.84, "O124–H128": 2.69, "Co112–C113": 3.21, "Co112–C114": 2.96, "Co112–C115": 2.19, "Co112–C116": 2.17, "Co112–C117": 2.83}, "bonded_neighbours_Å": {"Co112": "O124 1.84, O98 1.90, O104 2.12, C116 2.17, C115 2.19", "C113": "H118 1.08, C117 1.35, C114 1.49", "C114": "H128 1.09, H119 1.10, C113 1.49, C115 1.50", "C115": "H120 1.08, C116 1.38, C114 1.50, Co112 2.19", "C116": "H121 1.08, C115 1.38, C117 1.46, Co112 2.17", "C117": "H122 1.08, C113 1.35, C116 1.46", "O124": "C123 1.41, Co112 1.84", "H128": "C114 1.09"}, "bader_charges_e": {"Co112": 1.31, "C113": -0.04, "C114": 0.02, "C115": -0.14, "C116": -0.13, "C117": -0.03, "O124": -1.16, "H128": 0.06}, "moments_muB": {"cell": 3.0, "Co112": 2.53, "O124": 0.18}, "gap_eV": {"r²SCAN+rVV10": 1.87, "HSE06-D3(BJ)": 3.87}, "dipole_e_Å": 0.72}, {"state": "the surface after the step", "is": "a minimum", "lengths_Å": {"Co112–O124": 1.8}, "stiff_vibrations_per_cm": [1471, 1489, 1490, 2982, 3048, 3063], "bonded_neighbours_Å": {"Co112": "O124 1.80, O98 1.82, O104 2.08", "O124": "C123 1.42, Co112 1.80"}, "bader_charges_e": {"Co112": 1.27, "O124": -1.17}, "moments_muB": {"cell": 3.0, "Co112": 2.6, "O124": 0.17, "O98": 0.12}, "gap_eV": {"r²SCAN+rVV10": 1.99, "HSE06-D3(BJ)": 4.64}, "band_edges_from_the_vacuum_eV": {"r²SCAN+rVV10": {"highest_filled": -5.92, "lowest_empty": -3.93}, "HSE06-D3(BJ)": {"highest_filled": -7.37, "lowest_empty": -2.73}}, "dipole_e_Å": 0.17}, {"state": "the leaving gas", "is": "a molecule of C₅H₆", "lengths_Å": {"H128–C114": 1.1}, "bonded_neighbours_Å": {"C113": "H118 1.08, C117 1.35, C114 1.50", "C114": "H119 1.10, H128 1.10, C115 1.50, C113 1.50", "C115": "H120 1.08, C116 1.35, C114 1.50", "C116": "H121 1.08, C115 1.35, C117 1.46", "C117": "H122 1.08, C113 1.35, C116 1.46", "H128": "C114 1.10"}, "bader_charges_e": {"C113": -0.05, "C114": 0.02, "C115": -0.05, "C116": -0.04, "C117": -0.04, "H128": 0.03}, "homo_lumo_gap_eV": {"r²SCAN+rVV10": 4.15, "HSE06-D3(BJ)": 5.0}}]}, "structures": {"about": "Positions in Å of the reacting groups and the atoms that hold them, with the vacuum along +z. The slab is periodic in its plane, so two bonded atoms may be printed a cell apart. The minima and saddles are r²SCAN+rVV10's.", "the path's start": "O98 1.51 11.42 13.85; O104 4.71 11.35 14.08; Co112 2.86 11.57 15.22; C113 3.70 11.72 17.30; C114 4.20 12.85 16.61; C115 3.10 13.63 16.19; C116 1.91 13.00 16.64; C117 2.28 11.81 17.32; H118 4.31 10.96 17.78; H119 5.24 13.05 16.39; H120 3.15 14.55 15.63; H121 0.90 13.36 16.49; H122 1.60 11.13 17.82; C123 1.67 8.63 15.65; O124 2.97 9.24 15.43; H125 1.79 7.59 15.93; H126 1.12 9.18 16.41; H127 1.14 8.70 14.70; H128 3.43 9.25 16.28", "the saddle": "O98 1.45 11.44 13.78; O104 4.77 11.38 14.09; Co112 2.89 11.09 14.95; C113 1.89 10.50 17.92; C114 3.32 10.50 17.76; C115 3.64 11.73 17.05; C116 2.43 12.34 16.68; C117 1.35 11.55 17.21; H118 1.32 9.73 18.42; H119 4.01 10.05 18.46; H120 4.63 12.12 16.88; H121 2.33 13.32 16.21; H122 0.30 11.76 17.06; C123 2.11 8.30 15.51; O124 3.22 9.20 15.49; H125 2.39 7.34 15.07; H126 1.79 8.13 16.55; H127 1.26 8.70 14.95; H128 3.37 9.67 16.71", "the path's end": "O98 1.47 11.46 13.78; O104 4.78 11.54 14.16; Co112 2.88 11.08 15.01; C113 1.66 10.73 17.95; C114 3.14 10.92 17.95; C115 3.35 12.00 16.93; C116 2.11 12.44 16.50; C117 1.08 11.61 17.12; H118 1.16 9.96 18.52; H119 3.50 11.27 18.93; H120 4.29 12.53 16.79; H121 1.92 13.34 15.93; H122 0.03 11.70 16.90; C123 2.35 8.31 15.62; O124 3.28 9.29 15.19; H125 2.62 7.33 15.20; H126 2.36 8.22 16.71; H127 1.34 8.55 15.29; H128 3.70 10.00 17.75"}, "notes_on_the_results": {"doubts": ["The path was built on another form of the surface, to which the potential relaxed it. In DFT that lies 0.20 eV above the prepared one, whose place it takes as the reference.", "The total spin changes between the reactants apart and the adsorbed complex. The crossing between the spin states wasn't calculated, and may lie higher or slow the step.", "The program warned of the electronic state or energy of the adsorbed complex (changed spin)."]}, "run_times": ["search for the lowest product with the learned potential PET-MAD and D3(BJ), 2 runs (128 to 133 atoms): 395 to 577 s each on 16 vCPUs (AMD EPYC, Intel Xeon).", "first guesses at the step's saddles with the learned potential PET-MAD and D3(BJ), 2 runs (128 to 133 atoms): 310 to 553 s each on 16 vCPUs (AMD EPYC, Intel Xeon).", "relaxations with a learned potential, and not DFT, 3 runs (117 to 128 atoms): 17 to 37 s each on one shared H100.", "checks of the proposed structures with the learned potential PET-MAD and D3(BJ), 3 runs (128 to 133 atoms): 71 to 527 s each on 8 vCPUs (AMD EPYC, Intel Xeon).", "r²SCAN+rVV10 relaxation in our DFT code, with the learned potential PET-MAD choosing the steps, 20 runs (112 to 128 atoms): 32 to 1,671 s each on 16 vCPUs (AMD EPYC, Intel Xeon).", "r²SCAN+rVV10 single point in our DFT code, with a search for lower electronic states, 24 runs (112 to 128 atoms): 43 to 774 s each on 16 vCPUs (AMD EPYC, AMD EPYC 9755, Intel Xeon, Intel Xeon 6975P-C).", "r²SCAN+rVV10 relaxation of a molecule in our DFT code, with the learned potential PET-MAD choosing the steps (21 atoms): 61 s on 16 vCPUs (AMD EPYC).", "r²SCAN+rVV10 single point of a molecule in our DFT code, with a search for lower electronic states (21 atoms): 43 s on 16 vCPUs (Intel Xeon).", "search for the step's paths with the learned potential PET-MAD and D3(BJ) (128 atoms): 7,591 s on 16 vCPUs (AMD EPYC).", "searches for saddles and their ends with a learned potential, and not DFT, 3 runs (128 atoms): 29 to 288 s each on one shared H100.", "turning groups about their bonds, with no energies: 2 s on 4 vCPUs (Intel Xeon).", "r²SCAN+rVV10 relaxation of a molecule in our DFT code, with the learned potential PET-MAD choosing the steps, 3 runs (6 to 11 atoms): 16 to 37 s each on 8 vCPUs (AMD EPYC, Intel Xeon).", "r²SCAN+rVV10 single point of a molecule in our DFT code, with a search for lower electronic states, 3 runs (6 to 11 atoms): 18 to 57 s each on 8 vCPUs (AMD EPYC, AMD EPYC 9755).", "r²SCAN+rVV10 search for saddles and their ends in our DFT code, with the learned potential PET-MAD choosing the steps, 3 runs (128 atoms): 915 to 2,954 s each on 16 vCPUs (AMD EPYC, Intel Xeon).", "rev-vdW-DF2 single point of a molecule in our DFT code, with a search for lower electronic states, 2 runs (6 to 11 atoms): 13 to 40 s each on 8 vCPUs (AMD EPYC, Intel Xeon).", "RPBE single point of a molecule in our DFT code, with a search for lower electronic states, 2 runs (6 to 11 atoms): 7 to 11 s each on 8 vCPUs (AMD EPYC).", "HSE06-D3(BJ) single point of a molecule in our DFT code, with a search for lower electronic states, 2 runs (6 to 11 atoms): 14 to 25 s each on 8 vCPUs (AMD EPYC).", "ωB97M-V single point of a molecule in our DFT code, with a search for lower electronic states, 2 runs (6 to 11 atoms): 145 to 165 s each on 8 vCPUs (Intel Xeon).", "rev-vdW-DF2 single point in our DFT code, with a search for lower electronic states (122 atoms): 318 s on 16 vCPUs (Intel Xeon).", "RPBE single point in our DFT code, with a search for lower electronic states (122 atoms): 94 s on 16 vCPUs (Intel Xeon).", "HSE06-D3(BJ) single point in our DFT code, with a search for lower electronic states (122 atoms): 25 s on one H100.", "ωB97M-V single point in our DFT code, with a search for lower electronic states (122 atoms): 55 s on one H100.", "rev-vdW-DF2 single points on 4 structures in our DFT code, with a search for lower electronic states (128 atoms): 602 s on 16 vCPUs (Intel Xeon).", "RPBE single points on 4 structures in our DFT code, with a search for lower electronic states (128 atoms): 470 s on 16 vCPUs (Intel Xeon).", "HSE06-D3(BJ) single points on 4 structures in our DFT code, with a search for lower electronic states (128 atoms): 105 s on one H100.", "ωB97M-V single points on 4 structures in our DFT code, with a search for lower electronic states (128 atoms): 236 s on one H100.", "r²SCAN+rVV10 force constants by finite differences in our DFT code, 5 runs (117 to 128 atoms): 1,069 to 5,117 s each on 16 vCPUs (AMD EPYC, Intel Xeon).", "r²SCAN+rVV10 force constants by finite differences in our DFT code, 2 runs (6 to 11 atoms): 66 to 352 s each on 8 vCPUs (AMD EPYC, Intel Xeon)."]}